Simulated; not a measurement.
{"material": "amorphous Si₈₆B₇Zr₇ oxynitride with 74% N", "family": "silicate glasses and oxynitrides", "design": {"base": "Si", "second": "B", "second_percent": 7, "third": "Zr", "third_percent": 7, "fourth": null, "fourth_percent": 0, "nitrogen": 74}, "nominal_atomic_percent": {"B": 2.88, "N": 43.6, "O": 15.32, "Si": 35.33, "Zr": 2.88}, "method": "One cell of this glass, which learned potentials quenched from the melt and DFT then relaxed. One cell's values scatter about the glass's. Springs kept the hot anions from pairing. So fast a quench leaves more disorder than a real glass has, and the composition may really crystallise or unmix. VASP then calculated the cells in r²SCAN+rVV10 at one k-point, without spin. A cell counts as relaxed if no force is over 0.15 eV/Å. A learned potential proposes how the ions follow a strain or a field, and directions in which it slides are pinned. That can leave one cell's modulus a fifth too high. The moduli are Voigt's averages, an upper bound. Neighbours are counted within 1.32 times the cation's usual distance to its three nearest anions, and their means are over the cations. The mean bond length averages each kind of bond's median. The formation energy is from the elements' crystals and molecules, whose runs had their own cutoff and k-meshes, with no correction. The electrons' responses are plain r²SCAN's. The spectrum is of independent electrons on a finer mesh, with the empty bands raised by HSE06's shift. Tauc's line is fitted where α is 30,000 to 200,000 per cm, and no gap is given where it ends well below the cells' lowest transitions. The index is at 633 nm, from ε∞ in a finite field, with that spectrum's dispersion.", "check_against_measurements": {"summary": "Against measurements on dense films and bulk glasses of oxides and oxynitrides, this method's mean error, and its root-mean-square error in a change, were: density 1% low and 5% (45 cases); Young's modulus 18% low and 21% (29 cases); index 1% high and 3% (34 cases); dielectric constant κ 3% low and 37% (76 cases); Tauc gap 13% low and 23% (31 cases, and 1 with no value). Over amorphous materials of all sorts, they were 1% high and 2% for 50 bond lengths, and 1% high and 13% for 53 coordination numbers. No formation energy or thermal conductivity was compared.", "properties": {"density": {"bar": "met", "least_change_taken_as_resolved": "12%"}, "Young's modulus": {"bar": "missed, with an error in a change of 21% (23% among films), against a bar of 11% and 64% for predicting no change", "least_change_taken_as_resolved": "26%"}, "refractive index": {"bar": "missed, with an error in a change of 4.1% among films, against a bar of 3.5% and 19% for predicting no change", "least_change_taken_as_resolved": "7%"}, "dielectric constant κ": {"bar": "missed, with an error in a change of 37% (45% among films), against a bar of 15% and 90% for predicting no change", "least_change_taken_as_resolved": "45%"}, "Tauc gap": {"bar": "missed, with an error in a change of 23%, against a bar of 9% and 39% for predicting no change", "least_change_taken_as_resolved": "26%"}, "mean bond length": {"bar": "missed, with an error in a change of 2.7% among films, against a bar of 2% and 22% for predicting no change", "least_change_taken_as_resolved": "4%"}, "mean coordination number": {"bar": "missed, with an error in a change of 13% (15% among films), against a bar of 10% and 69% for predicting no change", "least_change_taken_as_resolved": "17%"}}}, "atoms_in_the_cell": {"B": 3, "N": 43, "O": 16, "Si": 35, "Zr": 3}, "density_g_per_cm3": 3.031, "youngs_modulus_gpa": 185.467, "mean_coordination": 4.049, "mean_bond_length_angstrom": 1.749, "formation_energy_ev_per_atom": -1.505, "static_dielectric_constant": 8.573, "refractive_index": 1.953, "tauc_gap_ev": 3.586, "bulk_modulus_gpa": 124.89, "shear_modulus_gpa": 74.039, "electronic_dielectric_constant": 3.697, "hse06_gap_between_levels_at_gamma_ev": 3.572, "failures": [], "structure_from_the_learned_potential": {"cubic_cell_side_angstrom": 10.559, "positions_angstrom": {"B": [[7.607, 6.342, 2.633], [3.399, 6.283, 5.511], [2.33, 8.684, 10.496]], "N": [[6.887, 1.571, 0.343], [10.138, 2.89, 3.813], [4.162, 9.981, 5.959], [0.977, 0.094, 2.882], [4.555, 7.155, 5.68], [2.35, 9.111, 1.244], [4.46, 3.164, 1.533], [3.148, 7.717, 9.865], [9.03, 6.761, 8.315], [2.17, 3.95, 10.549], [6.317, 4.947, 5.566], [2.398, 2.378, 2.938], [0.276, 1.228, 9.044], [10.488, 6.675, 6.166], [2.941, 5.99, 1.802], [1.915, 3.272, 5.458], [2.256, 6.634, 4.67], [6.561, 3.851, 10.005], [1.886, 1.207, 0.258], [1.198, 6.108, 8.668], [10.207, 2.387, 6.67], [5.065, 1.995, 9.281], [2.056, 8.331, 7.048], [3.674, 5.149, 6.439], [4.835, 8.186, 1.549], [4.354, 2.171, 6.58], [1.144, 9.042, 9.685], [1.591, 0.489, 5.958], [8.124, 8.49, 6.189], [6.22, 6.093, 3.005], [0.826, 4.869, 3.255], [0.458, 7.399, 2.315], [8.808, 5.599, 2.441], [5.959, 8.873, 3.993], [2.967, 0.142, 8.363], [7.593, 0.901, 2.982], [6.673, 0.104, 6.315], [9.582, 0.34, 4.848], [2.263, 2.637, 8.106], [4.618, 5.536, 0.064], [7.794, 2.527, 5.257], [4.234, 3.977, 4.121], [5.26, 1.539, 4.155]], "O": [[5.806, 5.872, 8.101], [0.652, 8.825, 4.801], [3.385, 8.815, 3.748], [9.107, 10.46, 0.921], [3.747, 0.401, 2.167], [6.714, 3.604, 3.157], [10.517, 5.444, 0.501], [7.466, 8.885, 8.865], [8.956, 4.922, 4.979], [9.234, 7.701, 0.326], [8.149, 2.021, 8.429], [7.032, 6.589, 10.215], [8.294, 4.387, 7.352], [9.086, 10.424, 7.648], [7.654, 7.741, 2.352], [0.156, 3.805, 9.189]], "Si": [[1.243, 7.6, 5.656], [1.391, 2.112, 6.621], [1.275, 3.306, 3.837], [8.18, 7.526, 9.553], [0.63, 10.428, 4.578], [9.712, 4.593, 3.55], [4.107, 2.533, 3.15], [1.555, 0.157, 9.432], [2.146, 0.981, 1.962], [3.596, 3.608, 5.729], [7.663, 9.659, 7.391], [7.778, 4.151, 5.859], [5.131, 0.847, 5.766], [5.499, 2.674, 0.329], [1.362, 2.578, 9.651], [5.258, 5.83, 6.599], [1.874, 7.646, 8.642], [9.191, 7.45, 6.833], [3.472, 4.53, 0.924], [7.916, 0.811, 1.386], [9.843, 6.554, 1.413], [5.776, 4.736, 3.922], [6.019, 5.42, 9.674], [1.018, 5.044, 9.947], [9.43, 1.995, 5.099], [6.852, 2.135, 3.847], [4.551, 8.693, 4.917], [6.866, 2.33, 9.268], [6.022, 7.793, 2.711], [9.572, 1.364, 7.972], [3.922, 6.965, 0.666], [3.763, 1.768, 8.189], [2.678, 9.977, 6.83], [1.702, 6.314, 3.002], [3.685, 9.311, 2.234]], "Zr": [[10.215, 5.0, 7.463], [7.698, 9.898, 4.628], [0.247, 9.297, 1.434]]}}, "structure_relaxed_by_dft": {"cubic_cell_side_angstrom": 10.557, "positions_angstrom": {"B": [[7.61, 6.337, 2.657], [3.403, 6.289, 5.507], [2.35, 8.682, 10.495]], "N": [[6.905, 1.589, 0.348], [10.145, 2.89, 3.813], [4.166, 9.984, 5.963], [0.992, 0.076, 2.88], [4.561, 7.165, 5.677], [2.366, 9.126, 1.241], [4.459, 3.167, 1.527], [3.159, 7.714, 9.855], [9.004, 6.763, 8.304], [2.162, 3.951, 10.547], [6.32, 4.956, 5.561], [2.398, 2.374, 2.941], [0.261, 1.234, 9.05], [10.487, 6.664, 6.17], [2.944, 5.996, 1.797], [1.908, 3.27, 5.465], [2.262, 6.644, 4.669], [6.557, 3.854, 9.976], [1.87, 1.218, 0.255], [1.189, 6.113, 8.661], [10.192, 2.373, 6.67], [5.067, 1.974, 9.273], [2.053, 8.336, 7.048], [3.682, 5.155, 6.437], [4.856, 8.193, 1.535], [4.35, 2.175, 6.583], [1.151, 9.038, 9.686], [1.589, 0.485, 5.952], [8.112, 8.488, 6.18], [6.212, 6.106, 3.009], [0.832, 4.875, 3.269], [0.455, 7.399, 2.314], [8.808, 5.591, 2.462], [5.965, 8.892, 3.989], [2.953, 0.15, 8.362], [7.599, 0.91, 2.983], [6.676, 0.105, 6.334], [9.583, 0.331, 4.844], [2.255, 2.638, 8.105], [4.618, 5.53, 0.057], [7.791, 2.528, 5.248], [4.233, 3.966, 4.126], [5.262, 1.535, 4.152]], "O": [[5.804, 5.898, 8.099], [0.637, 8.813, 4.803], [3.402, 8.83, 3.739], [9.109, 10.44, 0.93], [3.765, 0.416, 2.152], [6.704, 3.612, 3.149], [10.515, 5.439, 0.51], [7.432, 8.876, 8.864], [8.978, 4.901, 5.01], [9.228, 7.689, 0.323], [8.107, 1.973, 8.372], [7.023, 6.591, 10.229], [8.272, 4.371, 7.373], [9.103, 10.383, 7.662], [7.679, 7.75, 2.384], [0.149, 3.815, 9.185]], "Si": [[1.237, 7.598, 5.664], [1.383, 2.105, 6.624], [1.284, 3.308, 3.839], [8.167, 7.521, 9.55], [0.63, 10.417, 4.573], [9.721, 4.587, 3.564], [4.108, 2.525, 3.146], [1.538, 0.156, 9.431], [2.147, 0.982, 1.957], [3.59, 3.607, 5.739], [7.66, 9.648, 7.393], [7.767, 4.148, 5.868], [5.137, 0.85, 5.774], [5.496, 2.671, 0.324], [1.357, 2.589, 9.65], [5.258, 5.844, 6.593], [1.879, 7.648, 8.64], [9.184, 7.448, 6.823], [3.469, 4.532, 0.919], [7.92, 0.806, 1.388], [9.831, 6.548, 1.418], [5.765, 4.741, 3.922], [6.02, 5.423, 9.666], [1.02, 5.058, 9.947], [9.423, 1.985, 5.086], [6.85, 2.142, 3.841], [4.562, 8.703, 4.917], [6.872, 2.329, 9.261], [6.038, 7.807, 2.711], [9.565, 1.339, 7.963], [3.936, 6.967, 0.657], [3.755, 1.766, 8.189], [2.681, 9.978, 6.826], [1.705, 6.321, 3.006], [3.706, 9.319, 2.222]], "Zr": [[10.194, 4.975, 7.452], [7.693, 9.909, 4.638], [0.258, 9.283, 1.429]]}}, "run_times": ["melt and quench on the learned potential PET-MAD-S 1.6 (with VASP's single points, to correct its pressure), 6 runs (100 to 102 atoms): 6,770 to 7,861 s each on 4 vCPUs (AMD EPYC).", "r²SCAN+rVV10 relaxation in VASP, 6 runs (100 to 102 atoms): 237 to 538 s each on 16 vCPUs (AMD EPYC).", "r²SCAN response to a field in VASP, 4 runs (100 to 102 atoms): 1,034 to 1,569 s each on 16 vCPUs (AMD EPYC).", "r²SCAN+rVV10 force constants in VASP, 4 runs (100 to 102 atoms): 300 to 538 s each on 16 vCPUs (AMD EPYC, Intel Xeon).", "r²SCAN+rVV10 elastic constants in VASP, 6 runs (100 to 102 atoms): 491 to 1,056 s each on 16 vCPUs (AMD EPYC, Intel Xeon).", "HSE06 levels in VASP, 4 runs (100 to 102 atoms): 127 to 248 s each on 16 vCPUs (AMD EPYC).", "r²SCAN optical spectrum in VASP, 4 runs (100 to 102 atoms): 533 to 943 s each on 16 vCPUs (AMD EPYC)."]}